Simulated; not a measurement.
{"formula": "Sr2NiPdIn4", "space_group": "Amm2", "property": "plasma frequency and Fermi velocity", "method": {"name": "r²SCAN", "program": "The DFT code and BoltzTraP2 26.3.1", "known_error": "In our tests on 28 metals, its plasma frequencies missed the measured ones by 13% in the median and were mostly too high, most of all in the magnets Fe and FeSn, at 1.7 and 2.6 times the measured."}, "notes": ["BoltzTraP2 interpolated the bands from 9156 irreducible k-points. The sums over the Fermi surface are at 300 K, without spin–orbit coupling. The plasma frequency is Drude's, unscreened. All electrons are taken to have one mean free path λ, which isn't calculated. Correlations that make electrons heavier are left out."], "values": {"plasma_frequency_eV": 3.89, "rms_fermi_velocity_1e5_m_per_s": 5.83, "resistivity_times_mean_free_path_1e-16_ohm_m2": 20.4, "lowest_plasma_frequency_eV": 3.44, "highest_plasma_frequency_eV": 4.14, "resistivity_times_mean_free_path_along_best_axis_1e-16_ohm_m2": 18.7, "resistivity_times_mean_free_path_along_worst_axis_1e-16_ohm_m2": 24.7}, "structure": {"cell": {"a": 7.841, "b": 4.449, "c": 11.071}, "sites": [["Sr", "2a", 0, 0, 0], ["Sr", "2b", 0.5, 0, 0.1093], ["Ni", "2a", 0, 0, 0.2754], ["Pd", "2b", 0.5, 0, 0.8323], ["In", "4c", 0.1876, 0, 0.7122], ["In", "4c", 0.2964, 0, 0.3931]], "relaxed_in": "r²SCAN", "starting_structure": "a calculated one from the Open Quantum Materials Database"}, "ground_state": {"method": "r²SCAN", "program": "dft", "energy_above_hull_meV_per_atom": 26, "magnetic_order": "none"}, "notes_on_the_results": {"notes": ["The plasma frequency is 4.14 eV along a, 4.05 along b and 3.44 along c, with a root mean square of 3.89. On their own k-mesh, these sums have 0.41 states per eV and atom at the Fermi level.", "The resistivity times λ is 18.7 × 10⁻¹⁶ Ω m² along b, 18.7 along a and 24.7 along c, with a harmonic mean of 20.4."]}, "run_times": {"this_property": ["r²SCAN single point with band energies (8 atoms, 240 k-points, bands at 88 k-points): 34 s on 4 vCPUs (AMD EPYC).", "r²SCAN single point with band energies, 15 runs (8 atoms, 240 k-points): from 18 s (bands at 201 k-points) to 68 s (bands at 1,831 k-points) on 16 vCPUs (AMD EPYC), summing to 10 min.", "BoltzTraP2, band interpolation and Boltzmann transport, 4 runs (8 atoms, 6 bands): from 4 s (88 irreducible k-points) to 16 s (1,229 irreducible k-points) on 4 vCPUs (AMD EPYC), summing to 33 s.", "BoltzTraP2, band interpolation and Boltzmann transport, 2 runs (8 atoms, 6 bands): 38 s (3,258 irreducible k-points) and 6.5 min (9,156 irreducible k-points) on 32 vCPUs.", "Together these used 6.6 vCPU-hours."]}}